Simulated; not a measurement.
{"formula": "Cs2MnF4", "space_group": "I4/mmm", "property": "band gap", "method": {"name": "HSE06, without phonons or spin–orbit coupling", "program": "dft", "known_error": "We have no test on such salts of divalent manganese, and in our tests on ten ionic halides without moments, to which it gave 4 to 6 eV, HSE06 was 1.1 to 2.6 eV narrower than the measured band gap."}, "notes": ["Whether the gap is direct is judged in the zone of the magnetic cell, which is twice as large as the crystal's primitive cell and folds its bands.", "Excitations within a partly filled d shell can absorb light far below this gap.", "The remaining notes are on the crystal's structure and ground state.", "r²SCAN+U can choose the wrong magnetic order, or give one to a crystal that really has none."], "structure": {"cell": {"a": 4.341, "c": 14.683}, "sites": [["Cs", "4e", 0, 0, 0.3517], ["Mn", "2a", 0, 0, 0], ["F", "4c", 0, 0.5, 0], ["F", "4e", 0, 0, 0.1428]], "relaxed_in": "r²SCAN+U (U = 1.7 eV on Mn)", "starting_structure": "a calculated one from the Materials Project"}, "values": {"band_gap_eV": 5.19, "gap_type": "indirect", "least_direct_gap_eV": 5.27, "sizes_of_the_largest_moments_within_atomic_spheres_μB": {"Mn": 4.25}}, "ground_state": {"method": "r²SCAN+U", "program": "dft", "energy_above_hull_meV_per_atom": 0, "band_gap_eV": 4.25, "magnetic_order": "antiferromagnetic"}, "run_times": {"this_property": ["HSE06 single point with band energies (14 atoms, 3×3×3 k-mesh, bands at 6 k-points, spin-polarised): 50 s on 16 vCPUs (Intel Xeon)."]}}